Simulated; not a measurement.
{"step": "(CH3)2NNH2* → N(CH3)2* + NH2*", "covered_by": "Br*, 6 in the cell, or 5.3 a nm²", "face": "Mo(110)", "about": "Part of a network of reactions for the thermal atomic layer deposition of Mo on itself. The slab was cut from the crystal at rev-vdW-DF2's lattice (a = 3.149 Å), and is 6.7 Å thick, with its lowest 50% of atoms held. In rev-vdW-DF2's tests of this slab with Cl, CO and an adatom, a finer k-mesh than the energies' moved an energy of adsorption by up to 0.03 eV (1.5%), a wider cell (where the site was the same) by 0.02 eV (0.8%), and more held layers by 0.02 eV (0.9%), where the percentages are of those energies' mean size. ", "method": "Plane-wave PAW DFT in our DFT code. rev-vdW-DF2 made the structures and vibrations, from starts that learned potentials proposed, and r²SCAN+rVV10, optB88-vdW and RPBE are single points on those structures. optB88-vdW is close kin to rev-vdW-DF2, so their agreement shows little. RPBE has no dispersion, so it binds large fragments too weakly, to the slab and to each other. A star marks what is adsorbed. Energies are electronic, with no zero-point energy unless they say so. PET-MAD ran with D3 dispersion. The slab is Mo64, with its lowest 32 atoms held, in a cell of 1.12 nm² by 25 Å, with a dipole correction. Its k-mesh is 2×2 shifted for structures and 3×3 for energies, which are extrapolated from a Gaussian smearing of 0.2 eV. Each energy had a search for lower electronic states. rev-vdW-DF2's also tested for a magnet, and the other methods have spin only where it found one. In a bond or a structure the slab's atoms are marked (s) and the layer's (l), and z is from the slab's highest atom under the layer alone. Atoms count as bonded within 1.22 times the sum of their covalent radii plus 0.1 Å, and hollows of different stacking aren't told apart. Wavenumbers are with the slab held still, so by the reduced mass the stretch of a bond to one of its atoms is too low, by up to about half where that atom is much the lighter. The layer is held still too, so the stretch of a heavy atom's bond to one of its light atoms can be several times too low. The layer's copies are spectators, and whatever the equation names is added to them. Every structure has that same count, which stay whole on the slab but are arranged anew, and its energy is taken against the layer alone, as its own search arranged it, which needn't be the lowest way. What is added can squeeze the spectators into the rest of a small cell, which can cost more than on a wide face at this coverage. Only a metal atom that is added, bare or in a complex, may bond to spectators, and not if one of its ligands is their like. Any other bond to one counts as another species, and so as another step. Whether such a layer would form, or last at a process's temperature, isn't tested here. Each reactant and product is at its lowest found, in a cell of its own with the whole layer.", "the_layer_alone_in_rev-vdW-DF2": {"copies_by_their_bonds": {"Br to 3 Mo": 6}}, "search": "The learned potential PET-MAD began 18 scans and 40 guesses with the bonds half made, tried tops in 64 further arrangements of the spectators, and refined the lowest. DFT tried 3 of its lowest paths, and a lower one may exist. Moves between sites, of the spectators too, are taken to be faster than the step.", "known_errors": ["Against 15 barriers of small molecules on Ru, Rh, Ir and NiAl, derived from measurements (three are those of functionals that match molecular beams, one of them RPBE), the mean absolute error was 0.41 eV (46% of the mean size) in rev-vdW-DF2, 0.50 (55%) in r²SCAN+rVV10, 0.35 (39%) in optB88-vdW and 0.16 (18%) in RPBE. On average rev-vdW-DF2 put the 7 from the gas 0.56 eV (77%) too low, the 5 splittings on the surface 0.29 eV (31%) too low and the 3 recombinations 0.28 eV (22%) too high. In rev-vdW-DF2, 29 differences between them of over 0.2 eV (0.87 on average) were 58% off, and 86% had the right sign. So rev-vdW-DF2 missed our pass mark (0.2 eV and 25%, with differences under 50% off and 85% right in sign). RPBE met it. Trends between faces are barely tested. No measured case had a halogen, a precursor or a large ligand, or was on Mo or a silicide.", "That check is of clean faces. Among spectators only two values were checked, water's binding among O on Ru and CO's barrier to burning among O on Rh (with 0.44 of a layer, against the measured 0.5), and the mean absolute error was 0.18 eV (20% of the mean size) in rev-vdW-DF2, 0.33 (37%) in r²SCAN+rVV10, 0.18 (21%) in optB88-vdW and 0.27 (30%) in RPBE. These are too few for a pass.", "A lower arrangement may exist. A fragment that is no step's reactant has seldom had such a start.", "Of 161 random states and tops on covered faces, a search twice as long from another seed found one lower by over 0.1 eV for 29 (18%), by 1.12 eV at most, and only a higher one for 25. It found one for 1 of the 2 that had none.", "In 14 random cases with no spin in the narrower cells, VASP's r²SCAN+rVV10 gave the saddles' heights over their two ends within 0.008 eV of this program's on average (1.0% of their mean size), and 0.04 eV at worst."], "outcome": "The top is a saddle that was converged on DFT's forces, with a negative curvature along its mode. DFT relaxations from its two sides gave the structures before and after it. Those could stop at 0.05 eV/Å, so either may be a shelf and no true minimum.", "top_above_the_reactants_eV": {"covered": {"rev-vdW-DF2": 0.44, "r²SCAN+rVV10": 0.51, "optB88-vdW": 0.44, "RPBE": 0.5, "range": "0.07 eV, 15% of their mean size (0.07 eV without RPBE)"}, "clean": {"rev-vdW-DF2": 0.34, "r²SCAN+rVV10": 0.45, "optB88-vdW": 0.29, "RPBE": 0.32}}, "top_above_the_free_molecule_eV": {"covered": {"rev-vdW-DF2": -0.67, "r²SCAN+rVV10": -0.73, "optB88-vdW": -0.77, "RPBE": 0.84, "range": "1.61 eV, 214% of their mean size (0.10 eV without RPBE)", "signs": "differ, but only by RPBE's"}, "clean": {"rev-vdW-DF2": -1.44, "r²SCAN+rVV10": -1.52, "optB88-vdW": -1.51, "RPBE": -0.29}}, "rise_of_the_top_from_the_clean_face_eV": {"rev-vdW-DF2": 0.77, "r²SCAN+rVV10": 0.79, "optB88-vdW": 0.74, "RPBE": 1.13, "range": "0.39 eV, 45% of their mean size (0.05 eV without RPBE)", "signs": "agree"}, "rates": {"about": "By transition-state theory, at kT/h over the highest in free energy of the top and the two sides, with no tunnelling, diffusion or count of equivalent paths. Where two fragments meet, a constant is per site, and is to be multiplied by both coverages. The adsorbate's atoms vibrate harmonically on a rigid slab, with imaginary modes and those under 50 cm⁻¹ raised to that, which understates the entropy of what is loosely bound. They leave out the layer's own vibrations and the entropy of its arrangements. The products apart have no energy here, so no rise to them is counted.", "°C": [200, 300, 400], "forward": {"rev-vdW-DF2_zero_point_change_to_the_top_eV": -0.08, "rev-vdW-DF2_prefactor_over_the_top_at_300_°C_per_s": "9.2e+12", "log10_rate_constant_per_s": {"rev-vdW-DF2": [9.1, 9.9, 10.4], "r²SCAN+rVV10": [8.4, 9.3, 9.9], "optB88-vdW": [9.1, 9.9, 10.4], "RPBE": [8.4, 9.3, 9.9], "range": [0.7, 0.6, 0.5], "range_without_RPBE": [0.7, 0.6, 0.5]}}, "from_the_gas": {"about": "Of an ideal gas that is trapped at every collision, and then either leaves or takes this step, on 15 sites a nm². It assumes a free way to where the path begins, which may be a ready hole in the layer, so the real chance may be orders of magnitude lower.", "collisions_per_site_and_s_at_10_Pa": [10000.0, 9500.0, 8700.0], "log10_chance_per_collision_if_the_way_in_is_free": {"rev-vdW-DF2": [0.0, -0.1, -0.4], "r²SCAN+rVV10": [0.0, 0.0, -0.2], "optB88-vdW": [0.0, 0.0, -0.1], "RPBE": [-14.4, -12.7, -11.5], "range": [14.4, 12.7, 11.4], "range_without_RPBE": [0.0, 0.1, 0.3]}}}, "in_rev-vdW-DF2": {"apart": {"(CH3)2NNH2*": "N to 1 Mo (×2)"}, "along_the_path": {"before": {"eV_against_the_top_on_the_structures_mesh": -0.38, "parting_N5–N10_Å": 1.49, "bonded": "N to 1 Mo (×2)"}, "top": {"eV_against_the_top_on_the_structures_mesh": 0.0, "parting_N5–N10_Å": 1.85, "bonded": "N to 1 Mo (×2)"}, "after": {"eV_against_the_top_on_the_structures_mesh": -2.22, "parting_N5–N10_Å": 3.77, "bonded": "N to 1 Mo; N to 2 Mo"}}, "at_the_top": {"bonds_to_the_slab_Å": {"N5–Mo(s)": [2.26], "N10–Mo(s)": [2.14]}, "own_bonds_Å": {"C1–N5": 1.46, "N5–C6": 1.47}, "bader_charge_e": -0.2, "bader_charges_e": {"C1": 0.3, "N5": -0.8, "C6": 0.29, "N10": -0.86}, "work_function_eV": {"the_layer_alone": 4.43, "with_it": 3.73}, "wavenumbers_cm-1": "502i 112 131 161 193 204 245 297 339 358 471 501 535 852 880 933 977 1054 1108 1131 1175 1366 1390 1404 1414 1427 1434 1454 2881 2894 2963 2988 3050 3064 3274 3379", "to_the_nearest_spectators_Å": ["H12–Br(l) 2.47", "H2–Br(l) 2.64", "H3–Br(l) 2.75"], "structure_Å": "C1 0.00 0.00 3.18; H2 0.37 0.88 2.64; H3 -1.05 0.18 3.44; H4 0.57 -0.15 4.12; N5 0.08 -1.19 2.33; C6 -0.36 -2.33 3.16; H7 -1.40 -2.15 3.46; H8 0.26 -2.42 4.07; H9 -0.33 -3.26 2.59; N10 1.90 -1.32 2.04; H11 2.24 -0.55 2.63; H12 2.09 -2.21 2.52; Mo(s) -0.35 -1.21 0.11; Mo(s) 2.43 -1.26 -0.04; Br(l) 1.94 -4.63 2.06; Br(l) 1.73 3.07 2.09; Br(l) -2.37 2.15 2.05"}}, "notes": ["In RPBE the reactant lies above the free molecule at this structure, so barriers and rates from that state mean little there."], "doubts": ["The barrier to getting through the layer from the gas has no estimate here, and may be what limits this step."], "run_times": ["a search for a fragment's layers with the learned potential PET-MAD (78 atoms): 1,186 s on 16 vCPUs (AMD EPYC).", "anneals by molecular dynamics, and relaxations with a learned potential, and not DFT (70 atoms): 137 s on one shared H100.", "relaxations with a learned potential, and not DFT (70 atoms): 1 s on one shared H100.", "rev-vdW-DF2 relaxation of a slab in our DFT code, 5 runs (70 atoms): 35 to 68 s each on 16 vCPUs (AMD EPYC).", "rev-vdW-DF2 single point on a slab in our DFT code, with a search for lower electronic states, 4 runs (70 to 82 atoms): 18 to 619 s each on 16 vCPUs (AMD EPYC, Intel Xeon).", "a search for a fragment's poses with the learned potential PET-MAD (76 atoms): 251 s on 16 vCPUs (AMD EPYC).", "a search for a step's saddles with the learned potential PET-MAD, 2 runs (76 to 82 atoms): 866 to 1,647 s each on 16 vCPUs (AMD EPYC, Intel Xeon).", "a search for a fragment's poses among spectators with the learned potential PET-MAD (82 atoms): 302 s on 16 vCPUs (AMD EPYC).", "rev-vdW-DF2 search for a saddle and its ends in our DFT code, with the learned potential PET-MAD choosing the steps (82 atoms): 1,900 s on 16 vCPUs (AMD EPYC).", "r²SCAN+rVV10 single point on a slab in our DFT code, with a search for lower electronic states, 2 runs (70 to 82 atoms): 139 to 547 s each on 16 vCPUs (AMD EPYC, Intel Xeon).", "optB88-vdW single point on a slab in our DFT code, with a search for lower electronic states, 2 runs (70 to 82 atoms): 65 to 134 s each on 16 vCPUs (Intel Xeon).", "RPBE single point on a slab in our DFT code, with a search for lower electronic states, 2 runs (70 to 82 atoms): 44 to 48 s each on 16 vCPUs (AMD EPYC, Intel Xeon).", "rev-vdW-DF2 force constants of an adsorbate by finite differences in our DFT code, 2 runs (82 atoms): 604 to 1,232 s each on 16 vCPUs (AMD EPYC, Intel Xeon)."]}